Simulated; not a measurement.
{"formula": "UH12C8O6", "space_group": "P-1", "property": "electric field gradients and quadrupole couplings", "method": {"name": "r²SCAN+rVV10", "program": "dft", "known_error": "In our tests on 74 crystals, 83 quadrupole couplings of various elements lay typically 10% from the measured ones, and within 25% four times in five, though small ones can be far off."}, "notes": ["The gradients are for atoms at rest. Vzz is the tensor's principal value of largest size. A coupling is the size of eQVzz/h, for the isotope's tabulated quadrupole moment Q (Stone, IAEA, INDC(NDS)-0833, 2021). A site's number counts its element's sites in the structure's order. The gradients are calculated with harder PAW data than usual, which can change the gradients at elements other than U by about a tenth.", "Spin–orbit coupling is left out, which can move the gradients at and beside U. In our tests it moved some heavy elements' by next to nothing, and Bi's in Bi₂Se₃ by over half.", "Our tests had no ²H. Where water or a CH₃, NH₃ or NH₄ group turns, a measured coupling is an average, and can be far smaller.", "The remaining notes are on the crystal's structure and ground state.", "The gap in r²SCAN+rVV10 is typically 20 to 30% too narrow, by our tests.", "With spin–orbit coupling a gap in r²SCAN+rVV10 is usually too narrow, so it needn't be nearer the real one than the gap without."], "caution": "Some of these results are doubtful; see the notes after them.", "values": {"sites": {"U": {"Vzz_1e21_V_per_m2": 95.2, "asymmetry": 0.32, "Vzz_axis": "towards a neighbouring O"}, "H1": {"Vzz_1e21_V_per_m2": 2.63, "asymmetry": 0.02, "isotope": "2H", "quadrupole_coupling_size_MHz": 0.182, "highest_NQR_line_MHz": 0.137}, "H2": {"Vzz_1e21_V_per_m2": 2.62, "asymmetry": 0.05, "isotope": "2H", "quadrupole_coupling_size_MHz": 0.181, "highest_NQR_line_MHz": 0.138}, "H3": {"Vzz_1e21_V_per_m2": 2.6, "asymmetry": 0.03, "isotope": "2H", "quadrupole_coupling_size_MHz": 0.18, "highest_NQR_line_MHz": 0.136}, "H4": {"Vzz_1e21_V_per_m2": 2.65, "asymmetry": 0.02, "isotope": "2H", "quadrupole_coupling_size_MHz": 0.183, "highest_NQR_line_MHz": 0.139}, "H5": {"Vzz_1e21_V_per_m2": 2.6, "asymmetry": 0.03, "isotope": "2H", "quadrupole_coupling_size_MHz": 0.18, "highest_NQR_line_MHz": 0.136}, "H6": {"Vzz_1e21_V_per_m2": 2.57, "asymmetry": 0.06, "isotope": "2H", "quadrupole_coupling_size_MHz": 0.177, "highest_NQR_line_MHz": 0.136}, "C1": {"Vzz_1e21_V_per_m2": -0.8, "asymmetry": 0.88}, "C2": {"Vzz_1e21_V_per_m2": -0.3, "asymmetry": 0.42}, "C3": {"Vzz_1e21_V_per_m2": 1.03, "asymmetry": 0.14}, "C4": {"Vzz_1e21_V_per_m2": 5.22, "asymmetry": 0.52}, "O1": {"Vzz_1e21_V_per_m2": -0.35, "asymmetry": 0.03, "isotope": "17O", "quadrupole_coupling_size_MHz": 0.217, "highest_NQR_line_MHz": 0.065}, "O2": {"Vzz_1e21_V_per_m2": -10.4, "asymmetry": 0.52, "isotope": "17O", "quadrupole_coupling_size_MHz": 6.44, "highest_NQR_line_MHz": 1.84}, "O3": {"Vzz_1e21_V_per_m2": 10.2, "asymmetry": 0.89, "isotope": "17O", "quadrupole_coupling_size_MHz": 6.3, "highest_NQR_line_MHz": 1.7}}}, "structure": {"cell": {"a": 4.365, "b": 5.372, "c": 10.487, "alpha": 80.05, "beta": 80.95, "gamma": 85.37}, "sites": [["U", "1a", 0, 0, 0], ["H", "2i", 0.1954, 0.7815, 0.6845], ["H", "2i", 0.2144, 0.5681, 0.3398], ["H", "2i", 0.213, 0.1805, 0.5163], ["H", "2i", 0.2975, 0.5913, 0.5626], ["H", "2i", 0.3056, -0.0017, 0.3908], ["H", "2i", 0.3145, 0.3812, 0.2198], ["C", "2i", 0.3932, 0.6966, 0.6264], ["C", "2i", 0.4092, 0.096, 0.456], ["C", "2i", 0.416, 0.4822, 0.2838], ["C", "2i", 0.4157, 0.3063, 0.8027], ["O", "2i", 0.0502, 0.738, 0.9161], ["O", "2i", 0.149, 0.2553, 0.7877], ["O", "2i", 0.4654, 0.8295, 0.1016]], "relaxed_in": "r²SCAN+rVV10", "starting_structure": "a measured one from the Crystallography Open Database"}, "ground_state": {"method": "r²SCAN+rVV10", "program": "dft", "energy_above_hull_meV_per_atom": 107, "magnetic_order": "none"}, "notes_on_the_results": {"notes": ["Where the asymmetry is near 1, Vzz's sign and axis say little.", "The remaining notes are on the crystal's structure and ground state.", "Its volume ends 6% smaller than in the measured structure from which it began. The calculation leaves out thermal and zero-point expansion."]}, "run_times": {"this_property": ["r²SCAN+rVV10 single point with electric field gradients (27 atoms, 180 k-points, 800 eV cutoff): 47 s on 16 vCPUs (AMD EPYC)."]}}